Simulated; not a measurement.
{"formula": "Li2CdSiS4", "space_group": "Pmn2_1", "property": "electronic permittivity and Born charges", "method": {"name": "HSE06 perturbation theory, with the ions held, on the structure from r²SCAN", "program": "dft", "known_error": "In our tests of HSE06 on 19 crystals without moments, the electronic permittivity was typically 2% from the measured one, and at worst 35% too low."}, "notes": ["Those differ slightly, which adds to the error of any difference between the runs, and can by itself fail a check.", "The indices and the reflectance, at normal incidence, hold well below the gap and above the vibrations, and the polarisability is by Clausius and Mossotti's relation. A single permittivity is a mean over directions, and the single index and the reflectance follow from the mean electronic permittivity. The principal indices are listed lowest first, and the birefringence is their spread.", "Tensors have x along a and y in the plane of a and b, and a Born tensor is that of the atom at its site's listed position, with a row for each direction of the field. An element's sites are numbered in the structure's order.", "The structure's stability wasn't tested in HSE06.", "The remaining notes are on the crystal's structure and ground state.", "The gap in r²SCAN is typically 20 to 30% too narrow, by our tests."], "values": {"electronic_permittivity": 4.24, "refractive_index": 2.06, "principal_refractive_indices": [1.988, 2.075, 2.109], "birefringence": 0.12, "reflectance_below_the_gap": 0.12, "electronic_polarisability_Å3_per_formula_unit": 20.5, "electronic_permittivity_tensor": [[4.45, 0, 0], [0, 3.95, 0], [0, 0, 4.3]], "born_charges_e": [{"site": "Li", "mean": 1.07, "tensor": [[0.92, 0.04, 0.05], [-0.02, 1.22, 0.06], [-0.08, -0.14, 1.08]]}, {"site": "Cd", "mean": 2.15, "tensor": [[2.49, 0, 0], [0, 1.69, 0.08], [0, -0.34, 2.28]]}, {"site": "Si", "mean": 2.69, "tensor": [[3.05, 0, 0], [0, 2.18, -0.19], [0, 0.6, 2.83]]}, {"site": "S1", "mean": -1.69, "tensor": [[-1.24, 0, 0], [0, -1.99, -0.31], [0, -0.48, -1.85]]}, {"site": "S2", "mean": -1.7, "tensor": [[-1.24, 0, 0], [0, -1.38, 0.23], [0, 0.02, -2.5]]}, {"site": "S3", "mean": -1.79, "tensor": [[-2.45, -0.29, 0.26], [-0.19, -1.47, 0.2], [0.21, 0.06, -1.46]]}]}, "structure": {"cell": {"a": 7.662, "b": 6.801, "c": 6.342}, "sites": [["Li", "4b", 0.2457, 0.1702, 0], ["Cd", "2a", 0, 0.3554, 0.4998], ["Si", "2a", 0, 0.6756, 1.0006], ["S", "2a", 0, 0.3761, 0.903], ["S", "2a", 0, 0.6947, 0.3361], ["S", "4b", 0.223, 0.8282, 0.8825]], "relaxed_in": "r²SCAN", "starting_structure": "a calculated one from the Open Quantum Materials Database"}, "ground_state": {"method": "r²SCAN", "program": "dft", "energy_above_hull_meV_per_atom": 0, "magnetic_order": "none"}, "notes_on_the_results": {"notes": ["The field's first k-mesh was too coarse, so HSE06's response is from a finer one."]}, "run_times": {"this_property": ["HSE06 single point (16 atoms, 8 k-points): 10 s on 16 vCPUs (AMD EPYC).", "HSE06 DFPT permittivity and Born charges with their ground state (16 atoms, 8 k-points): 7.2 min on 16 vCPUs (AMD EPYC).", "r²SCAN DFPT permittivity and Born charges with their ground state (16 atoms, 8 k-points): 69 s on 4 vCPUs (AMD EPYC).", "r²SCAN DFPT permittivity and Born charges with their ground state (16 atoms, 36 k-points, further k-points of its own for the field's response): 35 s on 16 vCPUs (AMD EPYC).", "HSE06 DFPT permittivity and Born charges with their ground state (16 atoms, 36 k-points, further k-points of its own for the field's response): 64 s on 32 vCPUs (AMD EPYC).", "Together these used 2.8 vCPU-hours."]}}